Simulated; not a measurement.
{"formula": "Y3WB7", "space_group": "Cmcm", "property": "optical response and colour of a metal", "method": {"name": "r²SCAN", "program": "dft", "known_error": "In our tests on 21 metals, its reflectance near 633 nm missed the measured one by 4 percentage points in the median, but by 19 to 28 in copper, TiN and AuAl₂, and in an earlier test by 38 in VN."}, "notes": ["The spectrum is that of independent particles, without local fields or spin–orbit coupling. The free electrons' damping isn't calculated, but taken as 0.1 eV. The transitions between bands are smeared by 0.1 eV, and their lifetimes, which would smooth peaks and dips, are left out.", "A reflectance is a flat surface's at normal incidence, and the colour is that of its mirror reflection in daylight. They and ε are means over polarisations. The film is free-standing and has that mean ε, and the sunlight is AM1.5G. The sphere is far smaller than the wavelength, and a value for a range is a mean over photon energy.", "The lowest plasmon is taken as the first energy at which ε₁ rises through zero with an ε₂ under 2, or under 5 if that zero is sharp. The strongest peak of energy loss can lie far higher. Over 8 eV ε₁ often grazes zero, so the plasmon can be many eV wide, and another zero could have counted. Its energy hasn't been tested against measurement."], "structure": {"cell": {"a": 3.468, "b": 15.998, "c": 9.484}, "sites": [["Y", "4c", 0, 0.2436, 0.25], ["Y", "8f", 0, 0.1066, 0.5602], ["W", "4c", 0, 0.0536, 0.25], ["B", "4c", 0, 0.4563, 0.25], ["B", "8f", 0, 0.2724, 0.5338], ["B", "8f", 0, 0.3655, 0.6474], ["B", "8f", 0, 0.4802, 0.5924]], "relaxed_in": "r²SCAN", "starting_structure": "a measured one from the Crystallography Open Database"}, "values": {"unscreened_plasma_energy_of_free_electrons_eV": 1.63, "least_unscreened_plasma_energy_over_polarisations_eV": 1.45, "polarisation_of_plasmon_and_onset": "along a", "lowest_plasmon_eV": 18.88, "interband_onset_eV": null, "reflectance_percent": {"450 nm": 41, "550 nm": 42, "633 nm": 41, "650 nm": 41}, "permittivity_at_633_nm": {"ε1": 8.0, "ε2": 13}, "interband_ε2": {"0.5 eV": 55, "0.75 eV": 24, "1 eV": 22, "1.25 eV": 20, "1.5 eV": 16, "2 eV": 13, "3 eV": 11, "5 eV": 9.5}, "colour_CIELAB": {"L*": 71, "a*": -1, "b*": 2, "C*": 2}, "sunlight_absorbed_by_an_opaque_piece_percent": 54, "daylight_through_a_10_nm_film_percent": 31, "width_of_hyperbolic_range_eV": 0.0, "absorption_of_a_small_sphere_in_water_um2_per_um3": {"400 to 700 nm": 13, "700 to 1350 nm": 6.5}, "mean_interband_ε2_from_800_to_2500_nm": 24}, "ground_state": {"method": "r²SCAN", "program": "dft", "energy_above_hull_meV_per_atom": 0, "magnetic_order": "none"}, "notes_on_the_results": {"notes": ["The free electrons' plasma energy is 1.63 eV (1.9 along a, 1.5 along b and 1.5 along c). The plasmon is given for light polarised along a, where the crystal conducts best. That polarisation's ε₁ first rises through zero at 0.11 eV, but with an ε₂ of 281 that is too damped to count as a plasmon. The lowest zero that is sharp, or has little loss, is the plasmon at 18.88 eV.", "For light polarised along a, the ε₂ of the transitions between bands is already over 1 at 0.3 eV, the lowest energy that is looked at, so no onset is given. A clear window, in which it stays under 1 just above the plasmon, is looked for only where the plasmon lies under 5 eV.", "At 633 nm, depending on the polarisation, it reflects 41% along a, 38% along b and 44% along c, a contrast of 7 points by the unrounded values.", "The absorption of a small sphere of it in water has no strong, clear peak between 0.5 and 5 eV, but rises to 39 μm² per μm³ by 5 eV. The sphere's plasmon needs ε₁ near −3.5 and a small ε₂.", "From 0.39 eV to 1.41 eV, ε₁ is negative for one polarisation and positive for another, and that is the widest of several such stretches. But to count as hyperbolic it has to be larger in size than ε₂ in both, and no such range is 0.05 eV wide. Within that stretch it comes nearest at 0.68 eV, where ε is −23 + 39i along a, 13 + 22i along b and 0.18 + 29i along c."]}, "run_times": {"this_property": ["r²SCAN single point with independent-particle optics (22 atoms, 240 k-points, 125 empty bands): 18 min on 16 vCPUs (AMD EPYC)."]}}